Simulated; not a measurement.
{"formula": "Mg3Se2S", "space_group": "Cc", "property": "large polarons", "method": {"name": "r²SCAN+rVV10, by Fröhlich's model and Feynman's solution of it, from the band masses, the Born charges and the vibrations at Γ, with the response to a field in r²SCAN", "program": "dft", "known_error": "In our tests on six simple semiconductors and halides, the electrons' coupling lay within 20% of the value that follows from measurements in five (listed by Devreese, arXiv:cond-mat/0004497) and was half of it in CuCl (whose measured phonon we took from memory), and holes, edges of d or f bands and compounds of Pb, Bi or Po weren't tested."}, "notes": ["Spin–orbit coupling is left out. Where an edge is made of the levels of Se, other than s levels, it can change that carrier's mass severalfold, and the other values change with the mass.", "Masses are in electron masses, at the polar phonons' energy from each band edge, and α is the Fröhlich coupling. The model leaves out short-range forces, which can trap a carrier whatever its α.", "The remaining notes are on the crystal's structure and ground state.", "The gap in r²SCAN+rVV10 is typically 20 to 30% too narrow, by our tests."], "values": {"electron_frohlich_coupling": 0.749, "electron_polaron_binding_meV": 35, "electron_polaron_mass_m_e": 0.27, "hole_frohlich_coupling": 2.26, "hole_polaron_binding_meV": 108, "hole_polaron_mass_m_e": null, "mean_longitudinal_polar_phonon_meV": 46}, "structure": {"cell": {"a": 7.143, "b": 12.379, "c": 7.138, "beta": 109.4}, "sites": [["Mg", "4a", 0, 0.0774, 0], ["Mg", "4a", 0.0032, 0.2436, 0.5133], ["Mg", "4a", 0.0176, 0.4162, 0.0138], ["Se", "4a", 0.3811, 0.0839, 0.1337], ["Se", "4a", 0.3824, 0.2525, 0.6336], ["S", "4a", 0.3818, 0.4186, 0.1342]], "relaxed_in": "r²SCAN+rVV10", "starting_structure": "a calculated one from the Alexandria database"}, "ground_state": {"method": "r²SCAN+rVV10", "program": "dft", "energy_above_hull_meV_per_atom": 39, "magnetic_order": "none"}, "notes_on_the_results": {"notes": ["ε∞ is 4.10 and ε₀ is 6.51, and 1/ε∞ − 1/ε₀, as a mean over directions, is 0.0905. The longitudinal polar modes that screen most lie between 38 and 48 meV.", "Electrons, at Γ: the conductivity mass is 0.24, and α uses ⟨√m⟩² = 0.23. Summed over the polar modes, α is 0.75, and with a mean phonon of 46 meV the length √(ħ/2mω) is 18.8 Å. The polaron is bound by 35.0 meV, and its mass is 0.27.", "Holes, at Γ: the conductivity mass is 1.4, and α uses ⟨√m⟩² = 2.1, over 2 bands. Summed over the polar modes, α is 2.26, and with a mean phonon of 46 meV the length √(ħ/2mω) is 6.2 Å. The polaron is bound by 108 meV, and its mass is 2.7. With the band's anisotropy, the coupling adds to the polaron's mass, to first order, as α = 3.25 would in a round band. The bands' mixing, which is left out, would make the polaron heavier. By direction and band, the masses run from about 0.45 to 23 or more, so one mass stands for them only roughly. The band is no ellipsoid, and by a rough estimate its warping could change the polaron's mass by over a fifth. So the polaron's mass counts as no value. At 0.51 Å⁻¹ from this edge the band is still within 0.04 eV of it, so these carriers' values are rough.", "Each band within 0.12 eV of an edge is calculated out to 0.4 Å⁻¹ from it, and interpolated smoothly between the calculated directions. The conductivity mass is from the carriers' mean squared speed in those bands, by Boltzmann's weights. Their kT is set to two fifths of the phonons' energy, so that a parabolic band's current would be carried at that energy.", "For the coupling and the range of masses, a band is taken as a parabola in each direction, which understates α and the polaron's mass where it flattens further out. Where it doesn't reach the phonons' energy, the parabola is fitted where it comes nearest to that, and is rough. In the coupling, a split-off band counts by its Boltzmann factor at 300 K, or is left out if it's over 0.04 eV away and flat in some direction. A polaron's mass is the conductivity mass times the factor that Feynman's whole solution gives for the ellipsoid that best fits its band."]}, "run_times": {"this_property": ["r²SCAN+rVV10 finite-difference Γ-point phonons with their ground state (12 atoms, 36 k-points): 93 s on 16 vCPUs (AMD EPYC).", "r²SCAN DFPT permittivity and Born charges with their ground state (12 atoms, 36 k-points, further k-points of its own for the field's response): 87 s on 4 vCPUs (Intel Xeon Platinum 8259CL).", "r²SCAN+rVV10 single point with band energies (12 atoms, 36 k-points, bands at 105 k-points): 28 s on 16 vCPUs (Intel Xeon).", "r²SCAN+rVV10 single point with band energies, 8 runs (12 atoms, 36 k-points): from 15 s to 86 s (both of those: bands at 8 k-points) on 4 vCPUs, summing to 5.4 min.", "Together these used 60 vCPU-minutes."]}}